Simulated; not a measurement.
{"fragment": "CH3CNHCH", "formula": "C3H5N", "face": "Rh(111)", "about": "Part of a network of reactions for the thermal atomic layer deposition of Rh on itself. The slab was cut from the crystal at rev-vdW-DF2's lattice (a = 3.811 Å), and is 6.6 Å thick, with its lowest 50% of atoms held. In rev-vdW-DF2's tests of this slab with Cl, CO and an adatom, a finer k-mesh than the energies' moved an energy of adsorption by up to 0.01 eV (0.6%), a wider cell (where the site was the same) by 0.04 eV (2.1%), and more held layers by 0.06 eV (3.0%), where the percentages are of those energies' mean size. The clean slab has no moment in rev-vdW-DF2, but r²SCAN+rVV10 has a magnetic state that is 3 meV an atom lower, which isn't used.", "method": "Plane-wave PAW DFT. rev-vdW-DF2 made the structures and vibrations, from starts that learned potentials proposed, and r²SCAN+rVV10, optB88-vdW and RPBE are single points on those structures. optB88-vdW is close kin to rev-vdW-DF2, so their agreement shows little, and RPBE has no dispersion, so it binds large fragments too weakly. A star marks what is adsorbed. Each fragment is alone in its cell on a clean face, where a film that grows is crowded and rough. Energies are electronic, with no zero-point energy unless they say so. The slab is Rh64, with its lowest 32 atoms held, in a cell of 1.01 nm² by 25 Å, with a dipole correction. Its k-mesh is 2×2 shifted for structures and 3×3 shifted for energies, which are extrapolated from a Gaussian smearing of 0.2 eV. Each energy had a search for lower electronic states. rev-vdW-DF2's also tested for a magnet, and the other methods have spin only where it found one. Free molecules and solids were relaxed in rev-vdW-DF2 too, in cells and meshes of their own, and each method has one cutoff for them and the slab. Atoms count as bonded within 1.22 times the sum of their covalent radii plus 0.1 Å, and hollows of different stacking aren't told apart. Wavenumbers are with the slab held still, so by the reduced mass the stretch of a bond to one of its atoms is too low, by up to about half where that atom is much the lighter.", "search": "The learned potential PET-MAD relaxed 112 starts, which were made by docking it at random sites. It then tried 64 changes to the lowest. Another learned potential relaxed 144 more starts. DFT relaxed 5 of the proposed structures.", "known_errors": ["Against 9 binding energies of H, O and small molecules on Ru, Rh and Ir, derived from measurements, the mean absolute error was 0.33 eV (29% of the mean size) in rev-vdW-DF2, 0.49 (43%) in r²SCAN+rVV10, 0.33 (29%) in optB88-vdW and 0.29 (25%) in RPBE. In rev-vdW-DF2, all of them were too strong. RPBE's error is mostly that of NH₃ and two alkanes, which it binds too weakly or not at all. In rev-vdW-DF2, 7 differences between them of over 0.2 eV (0.61 on average) were 25% off, and 100% had the right sign. So rev-vdW-DF2 missed our pass mark (0.2 eV and 25%, with differences under 50% off and 85% right in sign). Trends between faces are barely tested. No measured case had a halogen, a precursor or a large ligand, or was on Mo or a compound.", "A random 75 early fragments were searched again, about three times as hard and from another seed. In rev-vdW-DF2 that found a state over 0.1 eV lower (3% of a mean formation energy) in 6 of them, by at most 0.8 eV. The larger ones among them had had about 50 to 65 starts on PET-MAD, where later ones have 112."], "formation_energy_eV": {"reaction": "3 CH4(g) + NH3(g) → CH3CNHCH* + 5 H2(g)", "rev-vdW-DF2": 2.47, "r²SCAN+rVV10": 2.73, "optB88-vdW": 2.48, "RPBE": 3.94, "range": "1.47 eV, 51% of their mean size (0.26 eV without RPBE)", "signs": "agree"}, "in_rev-vdW-DF2": {"bonded": "C to 2 Rh; C to 1 Rh", "bonds_to_the_slab_Å": {"C1–Rh(s)": [2.06, 2.06], "C5–Rh(s)": [1.93]}, "own_bonds_Å": {"C1–H2": 1.1, "C1–N3": 1.42, "N3–H4": 1.03, "N3–C5": 1.33, "C5–C6": 1.49, "C6–H7": 1.1, "C6–H8": 1.1, "C6–H9": 1.1}, "bader_charge_e": -0.06, "bader_charges_e": {"C1": 0.13, "H2": 0.03, "N3": -1.14, "H4": 0.38, "C5": 0.44, "C6": 0.01, "H7": -0.0, "H8": 0.05, "H9": 0.05}, "work_function_eV": {"clean": 5.43, "with_it": 4.22}, "d_band_centre_of_the_bonded_atoms_when_clean_eV": -1.77, "largest_move_of_a_slab_atom_Å": 0.16, "wavenumbers_cm-1": "63 116 127 213 248 369 406 426 539 614 634 757 923 973 1039 1097 1232 1307 1338 1386 1420 1470 2902 2942 2976 2980 3332", "poses_and_their_eV_above_it_on_the_structures_mesh": [["C to 2 Rh; C to 1 Rh", 0.0], ["C to 1 Rh; C to 2 Rh", 0.21], ["C to 2 Rh (×2)", 0.23], ["C to 2 Rh (×2); N to 1 Rh", 0.36], ["C to 1 Rh (×2)", 0.45]], "structure_Å": "C1 0.00 0.00 1.68; H2 0.00 -0.92 2.29; N3 0.00 1.13 2.55; H4 0.00 0.96 3.56; C5 -0.01 2.38 2.08; C6 -0.01 3.48 3.08; H7 -0.01 3.11 4.12; H8 -0.89 4.13 2.92; H9 0.88 4.12 2.93; Rh(s) -1.33 0.11 0.12; Rh(s) 1.34 0.11 0.12; Rh(s) 0.00 2.52 0.15"}, "run_times": ["a search for a fragment's poses with the learned potential PET-MAD (73 atoms): 371 s on 16 vCPUs (AMD EPYC).", "relaxations with a learned potential, and not DFT (73 atoms): 18 s on one shared H100.", "rev-vdW-DF2 relaxation of a slab, 6 runs (64 to 73 atoms): 27 to 475 s each on 16 vCPUs (AMD EPYC, Intel Xeon).", "rev-vdW-DF2 single point on a slab, with a search for lower electronic states, 3 runs (64 to 73 atoms): 18 to 493 s each on 16 vCPUs (AMD EPYC, Intel Xeon).", "r²SCAN+rVV10 single point on a slab, with a search for lower electronic states, 2 runs (64 to 73 atoms): 101 to 209 s each on 16 vCPUs (AMD EPYC, Intel Xeon).", "optB88-vdW single point on a slab, with a search for lower electronic states, 2 runs (64 to 73 atoms): 40 to 114 s each on 16 vCPUs (AMD EPYC).", "RPBE single point on a slab, with a search for lower electronic states, 2 runs (64 to 73 atoms): 29 to 39 s each on 16 vCPUs (AMD EPYC).", "rev-vdW-DF2 force constants of an adsorbate by finite differences in the DFT code, 2 runs (73 atoms): 418 to 627 s each on 16 vCPUs (AMD EPYC, Intel Xeon)."]}